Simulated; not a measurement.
{"formula": "ScMgZrAl", "space_group": "F-43m", "property": "relaxed structure and formation energy", "method": {"name": "r²SCAN", "program": "dft", "known_error": "On alloys and other crystals with few anions or none in our tests, it missed measured formation enthalpies by 0.05 eV per atom and volumes by 1.5% on average. Its competing phases and elements may have used any of our builds. Put on one zero, their energies agreed within 0.13 meV per atom in nine of ten, but about one magnetic run in fifty ended in another state."}, "notes": ["A learned potential took the relaxation's first steps, and DFT finished it. No distortion of lower symmetry was looked for, except any that an order of spins or orbitals brings, so the crystal may be unstable against one.", "The hull is built from a list of measured and predicted phases of these elements, in the same method. Most of those were relaxed by a learned potential and then loosely by DFT, which in a few left the potential's cell as it was.", "In our tests the cohesive energies of 22 transition metals missed by 0.4 eV per atom on average, and a compound carries its elements' errors in proportion.", "The states at the Fermi level are averaged over about 0.1 eV.", "Our list of phases has no other structure of this formula, so none was compared."], "values": {"formation_energy_eV_per_atom": -0.241, "energy_above_hull_meV_per_atom": 71, "cohesive_energy_eV_per_atom": 4.0, "band_gap_eV": 0.0, "states_at_fermi_level_per_eV_per_atom": 0.58, "unenhanced_sommerfeld_coefficient_mJ_per_K2_per_mol_of_atoms": 1.37, "density_g_per_cm3": 3.82, "volume_Å3_per_atom": 20.37, "magnetic_order": "none", "list_of_orders": [{"order": "parallel spins", "energy_meV_per_magnetic_atom": -0.9}, {"order": "no moments", "energy_meV_per_magnetic_atom": 0}], "dimensions_of_bonding": 3, "is_polar": false, "nearest_neighbours_Å": {"Mg–Zr": 2.98, "Sc–Mg": 2.98, "Zr–Al": 2.98}, "neighbours": {"Sc": "4 Mg at 2.98 Å, 4 Al at 2.98 Å and 6 Zr at 3.44 Å", "Mg": "4 Zr at 2.98 Å, 4 Sc at 2.98 Å and 6 Al at 3.44 Å", "Zr": "4 Mg at 2.98 Å, 4 Al at 2.98 Å and 6 Sc at 3.44 Å", "Al": "4 Zr at 2.98 Å, 4 Sc at 2.98 Å and 6 Mg at 3.44 Å"}, "lowest_mixture_of_other_formulas": [{"formula": "Zr4Al3", "space_group": "P6/mmm", "share_of_atoms": 0.368, "formation_energy_eV_per_atom": -0.512, "structure_is_from": "the Materials Project"}, {"formula": "Sc2MgAl", "space_group": "Fm-3m", "share_of_atoms": 0.368, "formation_energy_eV_per_atom": -0.3, "structure_is_from": "the Materials Project"}, {"formula": "ScMg2Zr", "space_group": "P4mm", "share_of_atoms": 0.158, "formation_energy_eV_per_atom": -0.057, "structure_is_from": "Alexandria"}, {"formula": "ScMg3", "space_group": "P6_3/mmc", "share_of_atoms": 0.105, "formation_energy_eV_per_atom": -0.033, "structure_is_from": "the Materials Project"}], "energy_above_that_mixture_meV_per_atom": 71}, "structure": {"cell": {"a": 6.881}, "sites": [["Sc", "4a", 0, 0, 0], ["Mg", "4c", 0.25, 0.25, 0.25], ["Zr", "4b", 0.5, 0.5, 0.5], ["Al", "4d", 0.75, 0.75, 0.75]], "relaxed_in": "r²SCAN", "before_relaxation": {"source": "a calculated one from the Alexandria database", "space_group": "F-43m", "cell": {"a": 6.892}, "sites": [["Sc", "4a", 0, 0, 0], ["Mg", "4c", 0.25, 0.25, 0.25], ["Zr", "4b", 0.5, 0.5, 0.5], ["Al", "4d", 0.75, 0.75, 0.75]]}}, "notes_on_the_results": {"notes": ["The formation energy is relative to hcp Sc (ferromagnetic in r²SCAN, unlike the real metal; the moments lower that metal by about 40 meV per Sc atom), hcp Mg, ω-Zr (lower in r²SCAN than its usual form) and fcc Al.", "This is the lowest state found from five collinear starts. The list's distances and energies, per Sc or Zr atom, are from rougher runs with fewer k-points, on the structure relaxed from parallel spins. The differences below zero are too small for those runs to tell, and the lowest had no final run."]}, "run_times": {"relaxation_and_ground_state": ["The learned potential PET-MAD, first guess at the structure, which DFT may not use (4 atoms): 12 s on 4 vCPUs (AMD EPYC).", "r²SCAN single point, 9 runs: from 4 s (4 atoms, 7×7×7 k-mesh, light settings) to 39 s (8 atoms, 216 k-points, spin-polarised, light settings) on 4 vCPUs (AMD EPYC), summing to 86 s.", "r²SCAN relaxation, 2 runs (4 atoms): 7 s (8×8×8 k-mesh, 4 steps) and 10 s (14×14×14 k-mesh, 2 steps) on 4 vCPUs (AMD EPYC).", "r²SCAN single point with band energies (4 atoms, 8×8×8 k-mesh, bands at 108 k-points): 8 s on 4 vCPUs (AMD EPYC).", "Together these used 8.2 vCPU-minutes."]}}